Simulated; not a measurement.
{"series": "Ions by the loss of H from SiH2Etₙ, in the gas", "what_changes": "the number of Et ligands, n", "about": "These values are gathered from the members' own records, and the series may have further members that aren't given here. A pair of members is compared in the methods that have both. The methods disagree on it if two put it in opposite orders, each by more than any stated margin, and it's otherwise too close to tell if one is within that margin. Signs are counted likewise. A percentage is null where the mean size is within the margin. Agreement between methods doesn't show that they're right.", "quantities": [{"quantity": "the threshold at 0 K of dissociative attachment, with the electron on what is lost, in eV", "methods_and_checks": ["A threshold is the least energy that an electron has to bring for the parts at rest, with no barrier or resonance calculated, and a negative one means that the step gives out energy. Single points in PySCF, in a triple-zeta basis with diffuse functions (quadruple zeta for CCSD(T)), on ωB97X-D3(BJ) structures, with a shared spin–orbit shift and, unless the value is vertical, zero-point energy. A member may never have been made. Each ion has the lowest form that any start reached. Other isomers weren't searched for, and may lie lower. Thresholds of attachment aren't checked against measurements."], "members": [{"member": "e⁻ + SiH2 → SiH + H⁻", "ωB97M-V": 2.52, "PBE0-D3(BJ)": 2.5, "r²SCAN-D4": 2.43, "B2GP-PLYP-D3(BJ)": 2.63, "CCSD(T)": 2.52}, {"member": "e⁻ + SiH2Et → SiHEt + H⁻", "ωB97M-V": 1.99, "PBE0-D3(BJ)": 2.35, "r²SCAN-D4": 2.41, "B2GP-PLYP-D3(BJ)": 2.42, "CCSD(T)": 2.17}, {"member": "e⁻ + SiH2Et2 → SiHEt2 + H⁻", "ωB97M-V": 3.24, "PBE0-D3(BJ)": 3.17, "r²SCAN-D4": 3.09, "B2GP-PLYP-D3(BJ)": 3.37, "CCSD(T)": 3.25}], "agreement": {"margin": 0.05, "all methods": {"on_each_member's_sign": {"agree": 3, "disagree": 0}, "on_each_pair's_order": {"agree": 2, "disagree": 0, "too_close_to_tell": 1}}, "PBE0-D3(BJ) against ωB97M-V": {"on_each_member's_sign": {"agree": 3, "disagree": 0}, "on_each_pair's_order": {"agree": 3, "disagree": 0}, "mean_difference": 0.09, "mean_absolute_difference_as_percent_of_the_mean_size": 5.8, "mean_absolute_difference_in_changes_between_members_as_percent_of_their_mean_size": 34.4}, "r²SCAN-D4 against ωB97M-V": {"on_each_member's_sign": {"agree": 3, "disagree": 0}, "on_each_pair's_order": {"agree": 2, "disagree": 0, "too_close_to_tell": 1}, "mean_difference": 0.06, "mean_absolute_difference_as_percent_of_the_mean_size": 8.5, "mean_absolute_difference_in_changes_between_members_as_percent_of_their_mean_size": 45.6}, "B2GP-PLYP-D3(BJ) against ωB97M-V": {"on_each_member's_sign": {"agree": 3, "disagree": 0}, "on_each_pair's_order": {"agree": 3, "disagree": 0}, "mean_difference": 0.223, "mean_absolute_difference_as_percent_of_the_mean_size": 8.6, "mean_absolute_difference_in_changes_between_members_as_percent_of_their_mean_size": 25.6}, "CCSD(T) against ωB97M-V": {"on_each_member's_sign": {"agree": 3, "disagree": 0}, "on_each_pair's_order": {"agree": 3, "disagree": 0}, "mean_difference": 0.0633, "mean_absolute_difference_as_percent_of_the_mean_size": 2.5, "mean_absolute_difference_in_changes_between_members_as_percent_of_their_mean_size": 14.4}}}, {"quantity": "the threshold at 0 K of dissociative ionisation, in eV", "methods_and_checks": ["A threshold is the least energy that an electron has to bring for the parts at rest, with no barrier or resonance calculated, and a negative one means that the step gives out energy. Single points in PySCF, in a triple-zeta basis with diffuse functions (quadruple zeta for CCSD(T)), on ωB97X-D3(BJ) structures, with a shared spin–orbit shift and, unless the value is vertical, zero-point energy. A member may never have been made. Each ion has the lowest form that any start reached. Other isomers weren't searched for, and may lie lower. The check that follows covers only the members that are marked as within it. On 16 measured thresholds of dissociative ionisation (of halomethanes, three hydrides and three carbonyls), ωB97M-V is off by a mean of 0.25 eV (2.1%), which passes the limit of 3% that was set beforehand, as do its trends."], "members": [{"member": "e⁻ + SiH2 → SiH⁺ + H + 2 e⁻", "ωB97M-V": 11.01, "PBE0-D3(BJ)": 11.16, "r²SCAN-D4": 11.31, "B2GP-PLYP-D3(BJ)": 11.01, "CCSD(T)": 11.16}, {"member": "e⁻ + SiH2Et → SiHEt⁺ + H + 2 e⁻", "ωB97M-V": 10.81, "PBE0-D3(BJ)": 10.81, "r²SCAN-D4": 10.88, "B2GP-PLYP-D3(BJ)": 10.87, "CCSD(T)": 11.01}, {"member": "e⁻ + SiH2Et2 → SiHEt2⁺ + H + 2 e⁻", "ωB97M-V": 10.35, "PBE0-D3(BJ)": 10.28, "r²SCAN-D4": 10.35, "B2GP-PLYP-D3(BJ)": 10.38, "CCSD(T)": 10.51}], "agreement": {"margin": 0.05, "all methods": {"on_each_member's_sign": {"agree": 3, "disagree": 0}, "on_each_pair's_order": {"agree": 3, "disagree": 0}}, "PBE0-D3(BJ) against ωB97M-V": {"on_each_member's_sign": {"agree": 3, "disagree": 0}, "on_each_pair's_order": {"agree": 3, "disagree": 0}, "mean_difference": 0.0267, "mean_absolute_difference_as_percent_of_the_mean_size": 0.7, "mean_absolute_difference_in_changes_between_members_as_percent_of_their_mean_size": 33.3}, "r²SCAN-D4 against ωB97M-V": {"on_each_member's_sign": {"agree": 3, "disagree": 0}, "on_each_pair's_order": {"agree": 3, "disagree": 0}, "mean_difference": 0.123, "mean_absolute_difference_as_percent_of_the_mean_size": 1.2, "mean_absolute_difference_in_changes_between_members_as_percent_of_their_mean_size": 45.5}, "B2GP-PLYP-D3(BJ) against ωB97M-V": {"on_each_member's_sign": {"agree": 3, "disagree": 0}, "on_each_pair's_order": {"agree": 3, "disagree": 0}, "mean_difference": 0.03, "mean_absolute_difference_as_percent_of_the_mean_size": 0.3, "mean_absolute_difference_in_changes_between_members_as_percent_of_their_mean_size": 9.1}, "CCSD(T) against ωB97M-V": {"on_each_member's_sign": {"agree": 3, "disagree": 0}, "on_each_pair's_order": {"agree": 3, "disagree": 0}, "mean_difference": 0.17, "mean_absolute_difference_as_percent_of_the_mean_size": 1.6, "mean_absolute_difference_in_changes_between_members_as_percent_of_their_mean_size": 7.6}}}, {"quantity": "the threshold at 0 K of dissociative attachment, with the electron on what remains, in eV", "methods_and_checks": ["A threshold is the least energy that an electron has to bring for the parts at rest, with no barrier or resonance calculated, and a negative one means that the step gives out energy. Single points in PySCF, in a triple-zeta basis with diffuse functions (quadruple zeta for CCSD(T)), on ωB97X-D3(BJ) structures, with a shared spin–orbit shift and, unless the value is vertical, zero-point energy. A member may never have been made. Each ion has the lowest form that any start reached. Other isomers weren't searched for, and may lie lower. Thresholds of attachment aren't checked against measurements."], "members": [{"member": "e⁻ + SiH2 → SiH⁻ + H", "ωB97M-V": 2.15, "PBE0-D3(BJ)": 1.74, "r²SCAN-D4": 1.65, "B2GP-PLYP-D3(BJ)": 2.0, "CCSD(T)": 2.0}, {"member": "e⁻ + SiH2Et → SiHEt⁻ + H", "ωB97M-V": 2.08, "PBE0-D3(BJ)": 2.05, "r²SCAN-D4": 2.09, "B2GP-PLYP-D3(BJ)": 2.15, "CCSD(T)": 2.07}, {"member": "e⁻ + SiH2Et2 → SiHEt2⁻ + H", "ωB97M-V": 2.89, "PBE0-D3(BJ)": 2.84, "r²SCAN-D4": 2.88, "B2GP-PLYP-D3(BJ)": 2.94, "CCSD(T)": 2.88}], "agreement": {"margin": 0.05, "all methods": {"on_each_member's_sign": {"agree": 3, "disagree": 0}, "on_each_pair's_order": {"agree": 2, "disagree": 1}}, "PBE0-D3(BJ) against ωB97M-V": {"on_each_member's_sign": {"agree": 3, "disagree": 0}, "on_each_pair's_order": {"agree": 2, "disagree": 1}, "mean_difference": -0.163, "mean_absolute_difference_as_percent_of_the_mean_size": 6.9, "mean_absolute_difference_in_changes_between_members_as_percent_of_their_mean_size": 46.9}, "r²SCAN-D4 against ωB97M-V": {"on_each_member's_sign": {"agree": 3, "disagree": 0}, "on_each_pair's_order": {"agree": 2, "disagree": 1}, "mean_difference": -0.167, "mean_absolute_difference_as_percent_of_the_mean_size": 7.3, "mean_absolute_difference_in_changes_between_members_as_percent_of_their_mean_size": 63.0}, "B2GP-PLYP-D3(BJ) against ωB97M-V": {"on_each_member's_sign": {"agree": 3, "disagree": 0}, "on_each_pair's_order": {"agree": 2, "disagree": 1}, "mean_difference": -0.01, "mean_absolute_difference_as_percent_of_the_mean_size": 3.8, "mean_absolute_difference_in_changes_between_members_as_percent_of_their_mean_size": 27.2}, "CCSD(T) against ωB97M-V": {"on_each_member's_sign": {"agree": 3, "disagree": 0}, "on_each_pair's_order": {"agree": 2, "disagree": 1}, "mean_difference": -0.0567, "mean_absolute_difference_as_percent_of_the_mean_size": 2.4, "mean_absolute_difference_in_changes_between_members_as_percent_of_their_mean_size": 17.3}}}]}